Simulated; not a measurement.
{"formula": "Na4MgU3N8", "space_group": "R-3m", "property": "refractive index and optical absorption", "method": {"name": "r²SCAN by independent particles, moved to HSE06's gap, without excitons, local fields, phonons or spin–orbit coupling", "program": "dft", "known_error": "In our tests on 54 crystals with direct gaps over 1.2 eV, it missed the refractive index measured below the gap by 3% on average, while Abbe numbers were about a quarter too high, and absorption near the edge was often only half the measured."}, "notes": ["With an empty 5f shell, the real absorption can begin far under HSE06's gap. UO₃'s begins about 1 eV under it (Wei et al., Chem. Sci. 16, 6744, 2025), and uranyl salts absorb from 2.5 eV (Skrodzki et al., Sci. Rep. 8, 11629, 2018), though our HSE06 gives UO₂F₂ a gap of 5.0 eV. If p, d or f levels of uranium form a band edge, spin–orbit coupling mixes them, which can brighten a weak or forbidden transition, though not one that parity forbids. r²SCAN misplaces the f levels of uranium, so the transitions from or to them are unreliable.", "The onsets share the error of HSE06's gap. In our three tests on gaps that end in an empty f level, HSE06 without spin–orbit coupling lay 0 to 1.1 eV above the measured optical gap.", "Coordinates of k are in the reciprocal axes of the conventional cell.", "The remaining notes are on the crystal's structure and ground state.", "In our tests against measurement, r²SCAN bound U₂N₃ too strongly, by 0.12 to 0.15 eV per atom, though it had UN's formation energy right.", "The gap in r²SCAN is typically 20 to 30% too narrow, by our tests.", "With spin–orbit coupling a gap in r²SCAN is usually too narrow, so it needn't be nearer the real one than the gap without."], "caution": "Some of these results are doubtful; see the notes after them.", "structure": {"cell": {"a": 6.846, "c": 16.706}, "sites": [["Na", "3a", 0, 0, 0], ["Na", "9e", 0.5, 0, 0], ["Mg", "3b", 0, 0, 0.5], ["U", "9d", 0.5, 0, 0.5], ["N", "6c", 0, 0, 0.2303], ["N", "18h", 0.1546, 0.8454, 0.1054]], "relaxed_in": "r²SCAN", "starting_structure": "a calculated one from the Alexandria database"}, "values": {"refractive_index_at_long_wavelengths": 2.48, "electronic_permittivity": 6.13, "refractive_index_at_589_nm": 2.64, "refractive_index_at_589_nm_by_polarisation": {"across c": 2.81, "along c": 2.25}, "birefringence_at_long_wavelengths": 0.467, "birefringence_at_589_nm": 0.558, "abbe_number": 11, "onset_of_direct_absorption_at_1_per_μm_eV": 3.01, "onset_above_band_gap_eV": 0.33, "onset_of_direct_absorption_at_10_per_μm_eV": 3.39, "direct_absorption_at_589_nm_per_μm": 0, "efficiency_of_an_ideal_solar_cell_0.5_μm_thick_by_direct_absorption_percent": 3.9}, "ground_state": {"method": "r²SCAN", "program": "dft", "energy_above_hull_meV_per_atom": 0, "magnetic_order": "none"}, "notes_on_the_results": {"notes": ["Every transition is moved up by 1.33 eV, which makes the least direct gap 2.86 eV, as in HSE06. The band gap in HSE06 is 2.68 eV, and without phonons nothing is absorbed between the two. The calculated cell is nearly 4 copies of a smaller one, whose bands it folds together, so the least direct gap here may be an indirect gap of that smaller cell.", "The transition across r²SCAN's least direct gap, at the zone-boundary point k = (0, 0, 1.5) in this cell's folded zone, is forbidden or nearly so: its Kane energy 2|p|²/m is under 0.01 eV. The first transition at that point whose mean Kane energy is 1 eV or more lies 1.81 eV higher.", "The polarisations' onsets lie close together: their spread, from where one reaches 1 per μm to where all do, is 0.02 eV.", "Up to 10 eV, the mean ε₂, smoothed by 0.1 eV, has peaks of 8.0 at 4.6 eV, 6.9 at 6.5 eV, 5.8 at 7.4 eV and 5.8 at 9.1 eV.", "Sunlight (AM1.5G) offers 4.2 mA/cm² above the band gap of 2.68 eV, of which a film 500 nm thick on a mirror, with no reflection at its front, absorbs 1.8 by direct transitions. With only the radiative loss of a perfect absorber with that gap, a film's efficiency would be 3.9%.", "Spin–orbit coupling, which is left out, narrows the band gap by 0.47 eV, and may move the onsets by as much. A solar cell's efficiency could be far from this one."]}, "run_times": {"this_property": ["HSE06 single point with band energies (16 atoms, 4×4×4 k-mesh, bands at 1 k-point): 64 s on 16 vCPUs (Intel Xeon).", "r²SCAN single point with independent-particle optics (16 atoms, 4×4×4 k-mesh, 149 bands, k·p interpolation between the k-points): 2.3 min on 4 vCPUs (Intel Xeon).", "r²SCAN single point with independent-particle optics (16 atoms, 4×4×4 k-mesh, 1 k-point for the optics, 60 empty bands): 22 s on 4 vCPUs (Intel Xeon).", "Together these used 28 vCPU-minutes."]}}